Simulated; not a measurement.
{"material": "Al₀.₅₆₂₅Ga₀.₄₃₇₅N/AlN on AlN(0001)", "family": "junctions of wurtzite nitrides and oxides", "design": {"substrate": "AlN", "face": "0001", "first": "Al0.5625Ga0.4375N", "second": "AlN"}, "junction": "Al₀.₅₆₂₅Ga₀.₄₃₇₅N/AlN on AlN(0001)", "substrate": "AlN", "face": "0001", "method": "VASP. Each layer is strained to the substrate's lattice and relaxed in r²SCAN+rVV10. Its band edges are HSE06's, plus the shift that spin–orbit coupling gives the valence edge in r²SCAN. A superlattice of the two, relaxed in r²SCAN, lines them up. An alloy's conduction edge is the centre of its lowest unfolded valley.", "check_against_measurements": {"summary": "Against ten measured wurtzite junctions, all with GaN or ZnO as one side, changes in the barrier for holes were worse than predicting none. That comes from ScAlN on GaN, which missed a second-hand value (Jin et al., 2020, as quoted by Lonergan et al., 2026) by 0.79 eV. Our DFT code gives the same barrier within 0.01, and the cause is unchecked. Scandium was left out of these rules after that was seen. The other nine missed by 0.07 on average, where their measured barriers average only 0.11 and none is over 0.25, so they miss the bar too. Of four barriers for electrons, two came out at about half the measured value, and one at over twice it. Larger barriers are unchecked, and the gaps weren't scored.", "properties": {"barrier for electrons": {"bar": "missed, with only four measured junctions against the six needed, which were 0.18 eV off on barriers that average 0.33", "least_change_taken_as_resolved": "0.35 eV"}, "barrier for holes": {"bar": "missed, with an error in a change of 0.25 eV, or 0.09 without one junction with scandium, where predicting no change has 0.17 and the bar is half of that", "least_change_taken_as_resolved": "0.35 eV"}}, "failed": {"barrier for holes, counting one junction with scandium, which was then left out of the family": "an error in a change of 0.25 eV, against a bar of 0.09 and 0.17 for predicting no change"}}, "limits": "The atoms are at rest and the interfaces abrupt. Each layer is taken as coherent and uniform, whether or not it could be grown so. This method's gaps are mostly too small, by up to about 0.3 eV in cubic III–V compounds, 0.5 in cubic II–VI ones and 0.9 in ZnO, so it can close a narrow gap that is really open. On this polar face the layers' polarisation gives them fields. The barriers are the steps at the interfaces, without those. An alloy's small cell can split its top valence bands without any strain, which lifts its valence edge. The small cell also mixes the valleys, so the conduction edge can lie 0.3 eV above the cell's lowest level, and is then uncertain by about 0.1. The line-up is the mean over two cuts of the alloy's cell, of which the first is shown.", "definition": "A barrier is the step in energy that a carrier meets in passing from the first layer into the second, as the mean of the superlattice's two interfaces. For electrons it is the second layer's conduction edge less the first's, and for holes the first layer's valence edge less the second's.", "barriers_eV": {"HSE06": {"electrons": 0.736, "holes": 0.361}, "HSE06 with spin–orbit coupling": {"electrons": 0.736, "holes": 0.361}}, "alignment_as_calculated": "of type I, with both carriers in the first layer", "fields_along_0001_in_the_superlattices_layers_MV_per_cm": [-3.2, 3.0], "first_layer": {"material": "Al0.5625Ga0.4375N", "cell": "one special quasirandom structure of 32 atoms", "unstrained_a_by_Vegards_law_A": 3.137, "mean_strain_in_plane_percent": -1.12, "strain_along_growth_axis_percent": 0.74, "mean_tensile_stress_in_plane_GPa": -5.2, "mean_bond_lengths_A": {"Al–N": 1.882, "Ga–N": 1.933}, "band_gap_eV": {"HSE06": 4.539, "HSE06 with spin–orbit coupling": 4.539}, "HSE06_valleys_above_conduction_edge_eV": {"Γ": [0.0], "U": [1.28, 1.28, 1.27], "K": [1.61], "M": [2.23, 2.23, 2.22]}, "r2SCAN_splitting_of_top_two_valence_bands_by_strain_and_the_cells_low_symmetry_eV": 0.022, "structure_before_relaxing": {"cell_A": [[6.204, 0.0, 0.0], [-3.102, 5.373, 0.0], [0.0, 0.0, 10.192]], "symbols": ["Al", "N", "Al", "N", "Ga", "N", "Al", "N", "Ga", "N", "Al", "N", "Al", "N", "Ga", "N", "Al", "N", "Ga", "N", "Al", "N", "Ga", "N", "Ga", "N", "Al", "N", "Al", "N", "Ga", "N"], "positions_A": [[-0.0, 1.791, 1.274], [-0.0, 1.791, 3.185], [1.551, 0.895, 3.822], [1.551, 0.895, 0.637], [-0.0, 1.791, 6.37], [-0.0, 1.791, 8.281], [1.551, 0.895, 8.918], [1.551, 0.895, 5.733], [-1.551, 4.477, 1.274], [-1.551, 4.477, 3.185], [-0.0, 3.582, 3.822], [-0.0, 3.582, 0.637], [-1.551, 4.477, 6.37], [-1.551, 4.477, 8.281], [-0.0, 3.582, 8.918], [-0.0, 3.582, 5.733], [3.102, 1.791, 1.274], [3.102, 1.791, 3.185], [4.653, 0.895, 3.822], [4.653, 0.895, 0.637], [3.102, 1.791, 6.37], [3.102, 1.791, 8.281], [4.653, 0.895, 8.918], [4.653, 0.895, 5.733], [1.551, 4.477, 1.274], [1.551, 4.477, 3.185], [3.102, 3.582, 3.822], [3.102, 3.582, 0.637], [1.551, 4.477, 6.37], [1.551, 4.477, 8.281], [3.102, 3.582, 8.918], [3.102, 3.582, 5.733]]}, "structure_after_relaxing": {"cell_A": [[6.204, 0.0, 0.0], [-3.102, 5.373, 0.0], [0.0, 0.0, 10.199]], "symbols": ["Al", "N", "Al", "N", "Ga", "N", "Al", "N", "Ga", "N", "Al", "N", "Al", "N", "Ga", "N", "Al", "N", "Ga", "N", "Al", "N", "Ga", "N", "Ga", "N", "Al", "N", "Al", "N", "Ga", "N"], "positions_A": [[0.009, 1.787, 1.278], [0.037, 1.81, 3.177], [1.554, 0.9, 3.82], [1.554, 0.93, 0.623], [0.01, 1.79, 6.368], [0.034, 1.77, 8.307], [1.557, 0.893, 8.92], [1.587, 0.879, 5.705], [-1.553, 4.483, 1.301], [-1.553, 4.477, 3.256], [-0.002, 3.576, 3.831], [-0.002, 3.547, 0.659], [-1.551, 4.482, 6.342], [-1.552, 4.522, 8.24], [-0.004, 3.59, 8.915], [-0.002, 3.615, 5.72], [3.093, 1.789, 1.28], [3.064, 1.814, 3.172], [4.651, 0.905, 3.825], [4.651, 0.932, 0.688], [3.094, 1.792, 6.359], [3.064, 1.77, 8.247], [4.644, 0.895, 8.926], [4.62, 0.882, 5.769], [1.553, 4.473, 1.301], [1.554, 4.436, 3.245], [3.105, 3.573, 3.841], [3.105, 3.544, 0.649], [1.552, 4.471, 6.342], [1.55, 4.479, 8.228], [3.104, 3.581, 8.904], [3.105, 3.577, 5.741]]}}, "second_layer": {"material": "AlN", "cell": "four atoms", "unstrained_a_by_Vegards_law_A": 3.102, "mean_strain_in_plane_percent": 0.0, "strain_along_growth_axis_percent": 0.0, "mean_tensile_stress_in_plane_GPa": 0.0, "mean_bond_lengths_A": {"Al–N": 1.888}, "band_gap_eV": {"HSE06": 5.637, "HSE06 with spin–orbit coupling": 5.636}, "HSE06_valleys_above_conduction_edge_eV": {"Γ": [-0.0], "U": [0.67, 0.67, 0.67], "K": [0.71], "M": [1.55, 1.55, 1.55]}, "r2SCAN_splitting_of_top_two_valence_bands_eV": 0.223, "structure_before_relaxing": {"cell_A": [[3.102, 0.0, 0.0], [-1.551, 2.686, 0.0], [0.0, 0.0, 4.97]], "symbols": ["Al", "N", "Al", "N"], "positions_A": [[-0.0, 1.791, 1.242], [-0.0, 1.791, 3.106], [1.551, 0.895, 3.728], [1.551, 0.895, 0.621]]}, "structure_after_relaxing": {"cell_A": [[3.102, 0.0, 0.0], [-1.551, 2.686, 0.0], [0.0, 0.0, 4.97]], "symbols": ["Al", "N", "Al", "N"], "positions_A": [[0.0, 1.791, 1.226], [-0.0, 1.791, 3.123], [1.551, 0.895, 3.711], [1.551, 0.895, 0.638]]}}, "superlattice_before_relaxing": {"cell_A": [[6.204, 0.0, 0.0], [-3.102, 5.373, 0.0], [0.0, 0.0, 30.209]], "symbols": ["Al", "N", "Al", "N", "Ga", "N", "Al", "N", "Ga", "N", "Al", "N", "Al", "N", "Ga", "N", "Al", "N", "Ga", "N", "Al", "N", "Ga", "N", "Ga", "N", "Al", "N", "Al", "N", "Ga", "N", "Al", "N", "Al", "N", "Ga", "N", "Al", "N", "Al", "N", "Ga", "N", "Ga", "N", "Al", "N", "Al", "N", "Al", "N", "Al", "N", "Al", "N", "Al", "N", "Al", "N", "Al", "N", "Al", "N", "Al", "N", "Al", "N", "Al", "N", "Al", "N", "Al", "N", "Al", "N", "Al", "N", "Al", "N", "Al", "N", "Al", "N", "Al", "N", "Al", "N", "Al", "N", "Al", "N", "Al", "N", "Al", "N"], "positions_A": [[0.009, 1.787, 1.278], [0.037, 1.81, 3.177], [1.554, 0.9, 3.82], [1.554, 0.93, 0.623], [0.01, 1.79, 6.368], [0.034, 1.77, 8.307], [1.557, 0.893, 8.92], [1.587, 0.879, 5.705], [-1.553, 4.483, 1.301], [-1.553, 4.477, 3.256], [-0.002, 3.576, 3.831], [-0.002, 3.547, 0.659], [-1.551, 4.482, 6.342], [-1.552, 4.522, 8.24], [-0.004, 3.59, 8.915], [-0.002, 3.615, 5.72], [3.093, 1.789, 1.28], [3.064, 1.814, 3.172], [4.651, 0.905, 3.825], [4.651, 0.932, 0.688], [3.094, 1.792, 6.359], [3.064, 1.77, 8.247], [4.644, 0.895, 8.926], [4.62, 0.882, 5.769], [1.553, 4.473, 1.301], [1.554, 4.436, 3.245], [3.105, 3.573, 3.841], [3.105, 3.544, 0.649], [1.552, 4.471, 6.342], [1.55, 4.479, 8.228], [3.104, 3.581, 8.904], [3.105, 3.577, 5.741], [0.009, 1.787, 11.476], [0.037, 1.81, 13.376], [1.554, 0.9, 14.019], [1.554, 0.93, 10.822], [-1.553, 4.483, 11.499], [-1.553, 4.477, 13.455], [-0.002, 3.576, 14.03], [-0.002, 3.547, 10.858], [3.093, 1.789, 11.479], [3.064, 1.814, 13.371], [4.651, 0.905, 14.024], [4.651, 0.932, 10.887], [1.553, 4.473, 11.5], [1.554, 4.436, 13.443], [3.105, 3.573, 14.04], [3.105, 3.544, 10.848], [-0.0, 1.791, 16.524], [-0.0, 1.791, 18.421], [1.551, 0.895, 19.009], [1.551, 0.895, 15.936], [-0.0, 1.791, 21.494], [-0.0, 1.791, 23.391], [1.551, 0.895, 23.979], [1.551, 0.895, 20.906], [-0.0, 1.791, 26.464], [-0.0, 1.791, 28.361], [1.551, 0.895, 28.949], [1.551, 0.895, 25.876], [-1.551, 4.477, 16.524], [-1.551, 4.477, 18.421], [-0.0, 3.582, 19.009], [-0.0, 3.582, 15.936], [-1.551, 4.477, 21.494], [-1.551, 4.477, 23.391], [-0.0, 3.582, 23.979], [-0.0, 3.582, 20.906], [-1.551, 4.477, 26.464], [-1.551, 4.477, 28.361], [-0.0, 3.582, 28.949], [-0.0, 3.582, 25.876], [3.102, 1.791, 16.524], [3.102, 1.791, 18.421], [4.653, 0.895, 19.009], [4.653, 0.895, 15.936], [3.102, 1.791, 21.494], [3.102, 1.791, 23.391], [4.653, 0.895, 23.979], [4.653, 0.895, 20.906], [3.102, 1.791, 26.464], [3.102, 1.791, 28.361], [4.653, 0.895, 28.949], [4.653, 0.895, 25.876], [1.551, 4.477, 16.524], [1.551, 4.477, 18.421], [3.102, 3.582, 19.009], [3.102, 3.582, 15.936], [1.551, 4.477, 21.494], [1.551, 4.477, 23.391], [3.102, 3.582, 23.979], [3.102, 3.582, 20.906], [1.551, 4.477, 26.464], [1.551, 4.477, 28.361], [3.102, 3.582, 28.949], [3.102, 3.582, 25.876]]}, "superlattice_after_relaxing": {"cell_A": [[6.204, 0.0, 0.0], [-3.102, 5.373, 0.0], [0.0, 0.0, 30.209]], "symbols": ["Al", "N", "Al", "N", "Ga", "N", "Al", "N", "Ga", "N", "Al", "N", "Al", "N", "Ga", "N", "Al", "N", "Ga", "N", "Al", "N", "Ga", "N", "Ga", "N", "Al", "N", "Al", "N", "Ga", "N", "Al", "N", "Al", "N", "Ga", "N", "Al", "N", "Al", "N", "Ga", "N", "Ga", "N", "Al", "N", "Al", "N", "Al", "N", "Al", "N", "Al", "N", "Al", "N", "Al", "N", "Al", "N", "Al", "N", "Al", "N", "Al", "N", "Al", "N", "Al", "N", "Al", "N", "Al", "N", "Al", "N", "Al", "N", "Al", "N", "Al", "N", "Al", "N", "Al", "N", "Al", "N", "Al", "N", "Al", "N", "Al", "N"], "positions_A": [[0.003, 1.791, 1.278], [0.034, 1.813, 3.179], [1.554, 0.901, 3.807], [1.55, 0.932, 0.653], [0.01, 1.791, 6.359], [0.034, 1.771, 8.306], [1.557, 0.894, 8.912], [1.587, 0.88, 5.7], [-1.552, 4.476, 1.29], [-1.553, 4.475, 3.253], [-0.002, 3.578, 3.825], [-0.002, 3.542, 0.633], [-1.552, 4.484, 6.332], [-1.553, 4.524, 8.237], [-0.005, 3.59, 8.905], [-0.001, 3.617, 5.72], [3.099, 1.792, 1.274], [3.067, 1.815, 3.171], [4.65, 0.904, 3.817], [4.654, 0.934, 0.664], [3.093, 1.793, 6.348], [3.063, 1.771, 8.243], [4.643, 0.897, 8.917], [4.62, 0.882, 5.768], [1.552, 4.473, 1.283], [1.553, 4.437, 3.237], [3.104, 3.575, 3.831], [3.104, 3.543, 0.629], [1.552, 4.473, 6.336], [1.55, 4.48, 8.227], [3.104, 3.582, 8.895], [3.104, 3.578, 5.738], [0.009, 1.788, 11.468], [0.038, 1.81, 13.371], [1.551, 0.902, 14.018], [1.554, 0.932, 10.82], [-1.552, 4.486, 11.492], [-1.551, 4.479, 13.458], [-0.001, 3.574, 14.023], [-0.003, 3.548, 10.856], [3.093, 1.788, 11.475], [3.064, 1.811, 13.375], [4.654, 0.905, 14.021], [4.65, 0.934, 10.885], [1.552, 4.475, 11.49], [1.552, 4.438, 13.441], [3.103, 3.574, 14.026], [3.105, 3.544, 10.849], [0.006, 1.793, 16.533], [0.003, 1.791, 18.423], [1.551, 0.893, 19.019], [1.551, 0.899, 15.917], [-0.0, 1.79, 21.502], [0.0, 1.791, 23.395], [1.551, 0.895, 23.989], [1.551, 0.893, 20.91], [-0.0, 1.789, 26.476], [-0.001, 1.788, 28.366], [1.551, 0.898, 28.967], [1.551, 0.895, 25.88], [-1.551, 4.477, 16.515], [-1.551, 4.477, 18.413], [-0.0, 3.582, 19.016], [0.0, 3.576, 15.921], [-1.551, 4.476, 21.505], [-1.551, 4.476, 23.396], [0.001, 3.581, 23.991], [-0.0, 3.582, 20.908], [-1.551, 4.479, 26.477], [-1.55, 4.48, 28.369], [-0.001, 3.579, 28.956], [0.001, 3.582, 25.884], [3.096, 1.793, 16.533], [3.099, 1.791, 18.424], [4.653, 0.894, 19.011], [4.653, 0.898, 15.975], [3.103, 1.79, 21.502], [3.103, 1.791, 23.395], [4.653, 0.895, 23.989], [4.653, 0.894, 20.906], [3.102, 1.789, 26.476], [3.103, 1.788, 28.366], [4.653, 0.899, 28.971], [4.653, 0.895, 25.88], [1.551, 4.469, 16.525], [1.551, 4.473, 18.418], [3.103, 3.582, 19.015], [3.102, 3.576, 15.922], [1.551, 4.477, 21.502], [1.551, 4.476, 23.395], [3.102, 3.581, 23.991], [3.103, 3.582, 20.907], [1.551, 4.479, 26.479], [1.551, 4.481, 28.373], [3.103, 3.579, 28.954], [3.102, 3.582, 25.884]]}, "run_times": ["r²SCAN+rVV10 relaxation of a strained layer in VASP, 2 runs (4 to 32 atoms): 98 to 714 s each on 16 vCPUs (AMD EPYC, Intel Xeon).", "r²SCAN and HSE06 levels of a strained layer in VASP, 2 runs (4 to 32 atoms): 66 to 1,577 s each on 16 vCPUs (AMD EPYC, Intel Xeon).", "r²SCAN levels of a strained layer, without and with spin–orbit coupling, in VASP, 2 runs (4 to 32 atoms): 37 to 665 s each on 16 vCPUs (Intel Xeon).", "r²SCAN relaxation of the superlattice in VASP, 2 runs (96 atoms): 585 to 677 s each on 60 vCPUs (Intel Xeon)."]}